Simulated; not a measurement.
{"formula": "YHfPt", "space_group": "Pnma", "property": "relaxed structure and formation energy", "method": {"name": "r²SCAN", "program": "our DFT code", "known_error": "On alloys and other crystals with few anions or none in our tests, it missed measured formation enthalpies by 0.05 eV per atom and volumes by 1.5% on average. Its competing phases and elements may have used any of our builds. Put on one zero, their energies agreed within 0.13 meV per atom in nine of ten, but about one magnetic run in fifty ended in another state."}, "notes": ["A learned potential took the relaxation's first steps, and DFT finished it. No distortion of lower symmetry was looked for, except any that an order of spins or orbitals brings, so the crystal may be unstable against one.", "The values with spin–orbit coupling rest on a further run, with no atom moved. All the others leave it out. In our tests on six compounds, our DFT code and VASP differed by 0.01 eV per atom on average in the coupling's effect on the formation energy.", "The hull is built from a list of measured and predicted phases of these elements, in the same method. Most of those were relaxed by a learned potential and then loosely by DFT, which in a few left the potential's cell as it was.", "In our tests the cohesive energies of 22 transition metals missed by 0.4 eV per atom on average, and a compound carries its elements' errors in proportion.", "The states at the Fermi level are averaged over about 0.1 eV.", "The formation energy is relative to hcp Y (ferromagnetic in r²SCAN, unlike the real metal; the moments lower that metal by about 40 meV per Y atom), hcp Hf and fcc Pt."], "caution": "Some of these results are doubtful; see the notes after them.", "structure": {"cell": {"a": 7.141, "b": 4.662, "c": 8.136}, "sites": [["Y", "4c", 0.0188, 0.25, 0.1774], ["Hf", "4c", 0.1437, 0.25, 0.5783], ["Pt", "4c", 0.2738, 0.25, 0.905]], "relaxed_in": "r²SCAN", "before_relaxation": {"source": "a guess, made by putting other elements into another crystal's structure, and relaxing or resizing it with learned potentials", "space_group": "Pnma", "cell": {"a": 7.309, "b": 4.607, "c": 7.977}, "sites": [["Y", "4c", 0.0192, 0.25, 0.1744], ["Hf", "4c", 0.1451, 0.25, 0.5803], ["Pt", "4c", 0.2825, 0.25, 0.904]]}}, "values": {"formation_energy_eV_per_atom": -0.974, "energy_above_hull_meV_per_atom": 0, "cohesive_energy_eV_per_atom": 6.36, "band_gap_eV": 0.0, "states_at_fermi_level_per_eV_per_atom": 0.69, "unenhanced_sommerfeld_coefficient_mJ_per_K2_per_mol_of_atoms": 1.63, "density_g_per_cm3": 11.34, "volume_Å3_per_atom": 22.57, "magnetic_order": "none", "formation_energy_with_spin_orbit_eV_per_atom": -0.987, "band_gap_with_spin_orbit_eV": 0.0, "states_at_fermi_level_with_spin_orbit_per_eV_per_atom": 0.65, "dimensions_of_bonding": 3, "is_polar": false, "nearest_neighbours_Å": {"Hf–Pt": 2.65, "Y–Pt": 2.87}, "neighbours": {"Y": "5 Pt (1 at 2.87, 2 at 3.20 and 2 at 3.32 Å) and 6 Hf at 3.28 to 3.45 Å", "Hf": "4 Pt (1 at 2.65, 2 at 2.79 and 1 at 2.82 Å), 6 Y at 3.28 to 3.45 Å and 2 Hf at 3.36 Å", "Pt": "4 Hf (1 at 2.65, 2 at 2.79 and 1 at 2.82 Å) and 5 Y (1 at 2.87, 2 at 3.20 and 2 at 3.32 Å)"}, "shortest_distances_of_other_pairs_Å": {"Y–Y": 3.72}, "lowest_mixture_of_other_formulas": [{"formula": "Hf2Pt", "space_group": "Fd-3m", "share_of_atoms": 0.5, "formation_energy_eV_per_atom": -0.846, "structure_is_by_analogy": true}, {"formula": "Y2Pt", "space_group": "Pnma", "share_of_atoms": 0.5, "formation_energy_eV_per_atom": -0.998, "structure_is_from": "the Materials Project"}], "energy_above_that_mixture_meV_per_atom": -52}, "notes_on_the_results": {"notes": ["Learned potentials relaxed some other structures of this formula and put them higher, and DFT didn't calculate them, so one may still be lower. The nearest is in space group P4/nmm, and is estimated to lie about 35 meV per atom higher.", "The relaxed crystal is itself among the listed phases, one built by analogy with a form of YPtAl.", "No lower state came from starting with parallel or opposed spins."]}, "run_times": {"relaxation_and_ground_state": ["The learned potential PET-MAD, first guess at the structure, which DFT may not use (12 atoms): 11 s on 4 vCPUs (Intel Xeon).", "Our DFT code, r²SCAN single point, 8 runs (12 atoms): from 15 s (128 k-points, light settings) to 55 s (128 k-points, spin-polarised, light settings) on 4 vCPUs (AMD EPYC), summing to 4.5 min.", "Our DFT code, r²SCAN single point, 3 runs (spin-polarised, light settings): from 15 s (12 atoms, 128 k-points) to 42 s (24 atoms, 64 k-points) on 16 vCPUs (AMD EPYC), summing to 98 s.", "Our DFT code, r²SCAN relaxation, 2 runs (12 atoms): 17 s (144 k-points, 9 steps) and 24 s (320 k-points, 6 steps) on 16 vCPUs (AMD EPYC).", "Our DFT code, r²SCAN single point with band energies (12 atoms, 168 k-points, bands at 170 k-points): 21 s on 16 vCPUs (AMD EPYC).", "Our DFT code, r²SCAN single point with density of states (12 atoms, 72 k-points, 576-point k-mesh for the density of states): 16 s on 16 vCPUs (AMD EPYC).", "Our DFT code, r²SCAN+SOC single point with density of states (12 atoms, 72 k-points, 576-point k-mesh for the density of states): 49 s on 16 vCPUs (AMD EPYC).", "Together these used 79 vCPU-minutes."]}}